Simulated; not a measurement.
{"formula": "Na3PaPu3Te8", "space_group": "R-3m", "property": "refractive index and optical absorption", "method": {"name": "r²SCAN+rVV10 by independent particles, moved to HSE06's gap, without excitons, local fields, phonons or spin–orbit coupling", "program": "dft", "known_error": "We have no test on magnets, and in our tests on 54 other crystals with direct gaps over 1.2 eV, it missed the refractive index measured below the gap by 3% on average."}, "notes": ["Spin–orbit coupling, which is left out, splits a partly filled f shell, and may change the gap and this spectrum markedly.", "The onsets share the error of HSE06's gap. We have no test on such magnets, and in our tests on four magnetic dioxides of actinides HSE06 missed the measured gap by 0.3 eV on average.", "The remaining notes are on the crystal's structure and ground state.", "Few compounds of Pa have been made, so a missing competing phase is likelier than usual.", "A partly filled 5f shell has several states in r²SCAN, and a calculation can end in one that is up to 0.1 eV per atom above the lowest, with another gap and another ranking of the magnetic orders.", "The ground state's moments on protactinium and plutonium are the spins alone, without the orbital moments that spin–orbit coupling brings. The real moments on protactinium and plutonium, and their order, may be quite different, or they may vanish.", "r²SCAN+rVV10 can choose the wrong magnetic order, or give one to a crystal that really has none."], "caution": "Some of these results are doubtful; see the notes after them.", "values": {"refractive_index_at_long_wavelengths": 2.51, "electronic_permittivity": 6.31, "refractive_index_at_589_nm": 2.8, "refractive_index_at_589_nm_by_polarisation": {"across c": 2.99, "along c": 2.42}, "birefringence_at_long_wavelengths": 0.311, "birefringence_at_589_nm": 0.57, "abbe_number": null, "onset_of_direct_absorption_at_1_per_μm_eV": 1.93, "onset_above_band_gap_eV": 0.0, "onset_of_direct_absorption_at_10_per_μm_eV": 2.93, "direct_absorption_at_589_nm_per_μm": 6.8, "efficiency_of_an_ideal_solar_cell_0.5_μm_thick_by_direct_absorption_percent": 17.9}, "structure": {"cell": {"a": 8.992, "c": 22.039}, "sites": [["Na", "9d", 0.5, 0, 0.5], ["Pa", "3a", 0, 0, 0], ["Pu", "9e", 0.5, 0, 0], ["Te", "6c", 0, 0, 0.2536], ["Te", "18h", 0.1643, 0.8357, 0.0792]], "relaxed_in": "r²SCAN+rVV10", "starting_structure": "a calculated one from the Alexandria database"}, "ground_state": {"method": "r²SCAN+rVV10", "program": "dft", "energy_above_hull_meV_per_atom": 9, "magnetic_order": "antiferromagnetic", "kind_of_order_is_decided_in_this_method": false}, "notes_on_the_results": {"notes": ["Every transition is moved up by 1.66 eV, which makes the least direct gap 1.93 eV, as in HSE06. That is also its band gap.", "The transition across r²SCAN+rVV10's least direct gap is forbidden or nearly so: its Kane energy 2|p|²/m is under 0.01 eV. The first transition at that point whose mean Kane energy is 1 eV or more lies 1.99 eV higher.", "Some polarisation reaches 1 per μm at 1.93 eV, but from 2.26 to 2.56 eV none does, and only at 2.62 eV do they all. By axis, it is first reached at 1.93 eV across c and 2.62 eV along c. In between, the strongest absorption falls back to 0.00 per μm, at 2.38 eV.", "Up to 9 eV, the mean ε₂, smoothed by 0.1 eV, has peaks of 1.4 at 2.1 eV, 3.1 at 3.0 eV, 7.0 at 4.9 eV and 9.5 at 7.8 eV.", "Light of 589 nm lies above the direct gap, so the index there is the real part of a complex one, which we haven't tested and which can change fast with the wavelength. The mean index rises by 0.0590 from 656 to 486 nm, for an Abbe number of 30.3, which doesn't count, since the crystal absorbs at or near those wavelengths.", "The mean indices, the absorption, its onsets and the efficiency are from n and k averaged over the three principal polarisations, whose permittivities are the eigenvalues of the complex tensor. The electronic permittivity is the mean of those eigenvalues in the static limit, and so needn't be the mean index squared. At 589 nm the three polarisations have indices of 2.42, 2.99 and 2.99, and coefficients 4πk/λ of 0.08, 10 and 10 per μm. Where the polarisations differ much, a real film or powder can be far from their mean, depending on its grains' size and orientation.", "Sunlight (AM1.5G) offers 16.2 mA/cm² above the band gap of 1.93 eV, of which a film 500 nm thick on a mirror, with no reflection at its front, absorbs 12.0. With only the radiative loss of a perfect absorber with that gap, a film's efficiency would be 17.9%. That is as uncertain as the absorption near the edge.", "The shift exceeds the gap that it corrects, so the strength of the absorption near the edge is uncertain. Where that absorption is strong, the index is uncertain too, even at long wavelengths. In a magnet one shift for all transitions is crude, and those within an ion's own shell, which colour many such crystals, are missing. With Pa and Pu, spin–orbit coupling could lower the edge by anything from almost nothing to about 1.2 eV, and no value from this spectrum is corrected for that. If p, d or f levels of Pa, Pu and Te form a band edge, spin–orbit coupling mixes them, which can brighten a weak or forbidden transition, though not one that parity forbids, and can shrink the spread between polarisations. r²SCAN+rVV10 misplaces the f levels of Pa and Pu, so the transitions from or to them are unreliable.", "A weaker band lies below the main absorption, and the onset at 1 per μm may be either's.", "The remaining notes are on the crystal's structure and ground state.", "The magnetic order is undecided, since the lowest states are too close to rank with confidence.", "The ground state's band edges weren't searched for again with spin–orbit coupling, so its gap with that may be too wide.", "In r²SCAN+rVV10, a gap as narrow as this crystal's is often half the real one, or less."]}, "run_times": {"this_property": ["HSE06 single point with band energies, 2 runs (30 atoms, 4 k-points, bands at 2 k-points, spin-polarised): 10 to 42 min each on 32 vCPUs (Intel Xeon).", "PBEsol+U single point, 2 runs (30 atoms, 4 k-points, spin-polarised): 25 to 56 s each on 4 vCPUs (AMD EPYC).", "PBEsol+U single point, 4 runs (30 atoms, 4 k-points, spin-polarised): 2.3 to 7.8 min each on 16 vCPUs, summing to 20 min.", "PBEsol+U search for the lowest filling of the orbitals (30 atoms, 4 k-points, spin-polarised, light settings): 2.8 min on 16 vCPUs (AMD EPYC).", "PBEsol+U single point, with its SCF unconverged, 8 runs (30 atoms, 4 k-points, spin-polarised): 3.8 to 7.6 min each on 4 vCPUs (AMD EPYC), summing to 44 min.", "r²SCAN+rVV10 single point with independent-particle optics, 2 runs (30 atoms, 49 k-points, spin-polarised): 4.1 min (1 k-point for the optics, 136 empty bands) and 26 min (271 empty bands, k·p interpolation between the k-points) on 16 vCPUs.", "Together these used 45 vCPU-hours."]}}